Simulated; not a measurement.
{"formula": "Sc2Au2SnSi", "space_group": "Pm", "property": "Mössbauer parameters", "of": {"nucleus": "197Au"}, "method": {"name": "r²SCAN", "program": "dft", "known_error": "Those of linear gold(I) were 11 to 38% too small, and those of square-planar gold(III) up to 1.9 mm/s off, most of all where the measured one is near zero."}, "notes": ["Spin–orbit coupling is left out, which can move the gradients at and beside Au and Sn. In our tests it moved some heavy elements' by next to nothing, and Bi's in Bi₂Se₃ by over half.", "Where the asymmetry is near 1, the signs and Vzz's axis say little.", "The line was fitted to shifts from −1.47 to +2.45 mm/s, so one outside that range may be further off.", "The remaining notes are on the crystal's structure and ground state.", "The ground state's band edges weren't searched for again with spin–orbit coupling, so its gap with that may be too wide. The ground state's two gaps alone don't show whether spin–orbit coupling has inverted the bands.", "In an intermetallic compound, boride, carbide or silicide of a transition metal, the gap in r²SCAN can be too wide as well as too narrow.", "With spin–orbit coupling a gap in r²SCAN is usually too narrow, unless the bands are inverted, so it needn't be nearer the real one than the gap without."], "structure": {"cell": {"a": 10.932, "b": 4.467, "c": 10.933, "beta": 109.47}, "sites": [["Sc", "1a", 0, 0, 0], ["Sc", "1a", 0.2444, 0, 0.7324], ["Sc", "1a", 0.4879, 0, 0.486], ["Sc", "1a", 0.7358, 0, 0.2387], ["Sc", "1b", 0.1175, 0.5, 0.3666], ["Sc", "1b", 0.3679, 0.5, 0.1181], ["Sc", "1b", 0.6248, 0.5, 0.8664], ["Sc", "1b", 0.8596, 0.5, 0.608], ["Au", "1a", 0.2472, 0, 0.4862], ["Au", "1a", 0.4885, 0, 0.2448], ["Au", "1a", 0.7554, 0, 0.0007], ["Au", "1a", 0.992, 0, 0.7398], ["Au", "1b", 0.1209, 0.5, 0.1261], ["Au", "1b", 0.37, 0.5, 0.8524], ["Au", "1b", 0.6053, 0.5, 0.6043], ["Au", "1b", 0.8552, 0.5, 0.353], ["Sn", "1a", 0.4938, 0, 0.9883], ["Sn", "1a", 0.7407, 0, 0.7393], ["Sn", "1a", 0.9891, 0, 0.4861], ["Sn", "1b", 0.1196, 0.5, 0.8662], ["Si", "1a", 0.2431, 0, 0.2424], ["Si", "1b", 0.3671, 0.5, 0.6111], ["Si", "1b", 0.6129, 0.5, 0.3628], ["Si", "1b", 0.8699, 0.5, 0.1174]], "relaxed_in": "r²SCAN", "starting_structure": "a calculated one from the Open Quantum Materials Database"}, "values": {"sites": {"Au1": {"isomer_shift_mm_per_s": null, "quadrupole_splitting_mm_per_s": 0.7, "Vzz_1e21_V_per_m2": 6.12, "asymmetry": 0.7, "Vzz_axis": "along its bonds to Sc and Sn"}, "Au2": {"isomer_shift_mm_per_s": null, "quadrupole_splitting_mm_per_s": 0.57, "Vzz_1e21_V_per_m2": 5.25, "asymmetry": 0.32, "Vzz_axis": "along its bonds to Sc and Sn"}, "Au3": {"isomer_shift_mm_per_s": null, "quadrupole_splitting_mm_per_s": -0.81, "Vzz_1e21_V_per_m2": -6.66, "asymmetry": 0.97, "Vzz_axis": "along b"}, "Au4": {"isomer_shift_mm_per_s": null, "quadrupole_splitting_mm_per_s": 0.28, "Vzz_1e21_V_per_m2": 2.54, "asymmetry": 0.38, "Vzz_axis": "at 58° to its shortest bond (to Sn)"}, "Au5": {"isomer_shift_mm_per_s": null, "quadrupole_splitting_mm_per_s": 0.49, "Vzz_1e21_V_per_m2": 4.6, "asymmetry": 0.0, "Vzz_axis": "along c (along its bonds to Sc and Sn)"}, "Au6": {"isomer_shift_mm_per_s": null, "quadrupole_splitting_mm_per_s": -0.51, "Vzz_1e21_V_per_m2": -4.83, "asymmetry": 0.18, "Vzz_axis": "along c (along its bonds to Sc and Si)"}, "Au7": {"isomer_shift_mm_per_s": null, "quadrupole_splitting_mm_per_s": -0.95, "Vzz_1e21_V_per_m2": -7.98, "asymmetry": 0.86, "Vzz_axis": "at 17° to its shortest bond (to Si)"}, "Au8": {"isomer_shift_mm_per_s": null, "quadrupole_splitting_mm_per_s": -0.83, "Vzz_1e21_V_per_m2": -7.51, "asymmetry": 0.52, "Vzz_axis": "towards a neighbouring Si"}}}, "ground_state": {"method": "r²SCAN", "program": "dft", "energy_above_hull_meV_per_atom": 50, "magnetic_order": "none"}, "notes_on_the_results": {"notes": ["The parameters are for atoms at rest. Velocities are for the γ ray of 77.3 keV. The splitting has the sign of eQVzz, for the ground level's tabulated quadrupole moment Q of +547 mb (Stone, IAEA, INDC(NDS)-0833, 2021). A site's number counts its element's sites in the structure's order.", "At Au1 the isomer shift comes out as +5.11 mm/s.", "At Au2 the isomer shift comes out as +5.06 mm/s.", "At Au3 the isomer shift comes out as +4.97 mm/s.", "At Au4 the isomer shift comes out as +4.71 mm/s.", "At Au5 the isomer shift comes out as +5.05 mm/s.", "At Au6 the isomer shift comes out as +4.83 mm/s.", "At Au7 the isomer shift comes out as +4.98 mm/s.", "At Au8 the isomer shift comes out as +4.97 mm/s.", "By Löwdin's projections in the DFT code, Au3's d orbitals hold 9.50 electrons, and dxy + dx²−y² − (dxz + dyz)/2 − dz² is 0.00, with z along the axis of Vzz; Au7's d orbitals hold 9.50 electrons, and dxy + dx²−y² − (dxz + dyz)/2 − dz² is 0.00, with z along the axis of Vzz; Au8's d orbitals hold 9.50 electrons, and dxy + dx²−y² − (dxz + dyz)/2 − dz² is 0.00, with z along the axis of Vzz. These counts move charge from anions to cations, so they compare only between sites with like neighbours, and to about 0.03 electron. A positive imbalance makes Vzz more positive, but uneven p orbitals, which aren't counted, often outweigh it.", "The isomer shift is against a source in Pt, from the density at the nucleus by a straight line that is fitted to the measured shifts of 12 sites. It misses those by nearly a fifth of their range, so the shift isn't given as a value."]}, "run_times": {"this_property": ["r²SCAN single point with electric field gradients (24 atoms, 84 k-points): 71 s on 4 vCPUs (Intel Xeon).", "r²SCAN single point (24 atoms, 84 k-points): 46 s on 16 vCPUs (Intel Xeon).", "Together these used 17 vCPU-minutes."]}}